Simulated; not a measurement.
{"formula": "CsB3O5", "space_group": "P2_12_12_1", "property": "electric field gradients and quadrupole couplings", "method": {"name": "r²SCAN", "program": "dft", "known_error": "In our tests on 74 crystals, 83 quadrupole couplings of various elements lay typically 10% from the measured ones, and within 25% four times in five, though small ones can be far off."}, "notes": ["The gradients are for atoms at rest. Vzz is the tensor's principal value of largest size. A coupling is the size of eQVzz/h, for the isotope's tabulated quadrupole moment Q (Stone, IAEA, INDC(NDS)-0833, 2021). A site's number counts its element's sites in the structure's order.", "The remaining notes are on the crystal's structure and ground state.", "The gap in r²SCAN is typically 20 to 30% too narrow, by our tests."], "caution": "Some of these results are doubtful; see the notes after them.", "structure": {"cell": {"a": 6.047, "b": 8.48, "c": 9.599}, "sites": [["Cs", "4a", 0.0072, 0.2359, 0.1326], ["B", "4a", 0.0306, 0.9255, 0.8038], ["B", "4a", 0.071, 0.1472, 0.6445], ["B", "4a", 0.2364, 0.6275, 0.033], ["O", "4a", 0.0447, 0.7697, 0.7745], ["O", "4a", 0.0891, 0.5619, 0.944], ["O", "4a", 0.1277, 0.4804, 0.6026], ["O", "4a", 0.1682, 0.03, 0.7387], ["O", "4a", 0.2502, 0.2159, 0.5608]], "relaxed_in": "r²SCAN", "starting_structure": "a measured one from the Crystallography Open Database"}, "values": {"sites": {"Cs": {"Vzz_1e21_V_per_m2": 6.5, "asymmetry": 0.46, "isotope": "133Cs", "quadrupole_coupling_size_MHz": 0.539, "highest_NQR_line_MHz": 0.113}, "B1": {"Vzz_1e21_V_per_m2": 2.77, "asymmetry": 0.26, "Vzz_axis": "at 88° to its shortest bond (to O)", "isotope": "11B", "quadrupole_coupling_size_MHz": 2.72, "highest_NQR_line_MHz": 1.38}, "B2": {"Vzz_1e21_V_per_m2": -0.143, "asymmetry": 0.9, "Vzz_axis": "at 32° to its shortest bond (to O)", "isotope": "11B", "quadrupole_coupling_size_MHz": 0.14, "highest_NQR_line_MHz": 0.079}, "B3": {"Vzz_1e21_V_per_m2": 2.51, "asymmetry": 0.3, "Vzz_axis": "at 88° to its shortest bond (to O)", "isotope": "11B", "quadrupole_coupling_size_MHz": 2.46, "highest_NQR_line_MHz": 1.25}, "O1": {"Vzz_1e21_V_per_m2": 7.89, "asymmetry": 0.28, "isotope": "17O", "quadrupole_coupling_size_MHz": 4.89, "highest_NQR_line_MHz": 1.44}, "O2": {"Vzz_1e21_V_per_m2": 8.3, "asymmetry": 0.17, "isotope": "17O", "quadrupole_coupling_size_MHz": 5.14, "highest_NQR_line_MHz": 1.53}, "O3": {"Vzz_1e21_V_per_m2": 7.47, "asymmetry": 0.44, "isotope": "17O", "quadrupole_coupling_size_MHz": 4.62, "highest_NQR_line_MHz": 1.34}, "O4": {"Vzz_1e21_V_per_m2": 9.26, "asymmetry": 0.98, "isotope": "17O", "quadrupole_coupling_size_MHz": 5.73, "highest_NQR_line_MHz": 1.52}, "O5": {"Vzz_1e21_V_per_m2": 8.32, "asymmetry": 0.28, "isotope": "17O", "quadrupole_coupling_size_MHz": 5.15, "highest_NQR_line_MHz": 1.52}}}, "ground_state": {"method": "r²SCAN", "program": "dft", "energy_above_hull_meV_per_atom": 0, "magnetic_order": "none"}, "notes_on_the_results": {"notes": ["By Löwdin's projections, B1's p orbital along the axis of Vzz holds 0.49 electrons, and the two across it 0.62 each on average; B2's p orbital along the axis of Vzz holds 0.57 electrons, and the two across it 0.58 each on average; B3's p orbital along the axis of Vzz holds 0.53 electrons, and the two across it 0.62 each on average. These counts move charge from anions to cations, so they compare only between sites with like neighbours, and to about 0.03 electron. In our tests an imbalance of under 0.2 electron followed the gradient poorly.", "Where the asymmetry is near 1, Vzz's sign and axis say little."]}, "run_times": {"this_property": ["r²SCAN single point with electric field gradients (36 atoms, 72 k-points): 14 s on 16 vCPUs (AMD EPYC).", "r²SCAN single point (36 atoms, 72 k-points): 22 s on 16 vCPUs (AMD EPYC).", "Together these used 9.6 vCPU-minutes."]}}